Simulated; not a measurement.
{"formula": "CrGeON", "space_group": "Pmc2_1", "property": "altermagnetism and spin splitting", "method": {"name": "r²SCAN", "program": "dft", "known_error": "Its classing of a given order agreed with a second analysis for all 137 antiferromagnets in our tests, so it is as sure as the calculated order and structure."}, "notes": ["The remaining notes are on the crystal's structure and ground state.", "r²SCAN can choose the wrong magnetic order, or give one to a crystal that really has none."], "caution": "The crystal's structure or ground state is in some doubt; see the notes after the results.", "structure": {"cell": {"a": 3.028, "b": 7.076, "c": 5.067}, "sites": [["Cr", "2a", 0, 0.0302, 0], ["Ge", "2b", 0.5, 0.3608, 0.3675], ["O", "2b", 0.5, 0.416, 0.7098], ["N", "2a", 0, 0.2245, 0.2941]], "relaxed_in": "r²SCAN", "starting_structure": "a calculated one from the Open Quantum Materials Database"}, "values": {"is_altermagnet": false, "largest_spin_moment_within_a_sphere_μB": 3.02, "best_other_order_less_best_altermagnet_meV_per_magnetic_atom": -120}, "ground_state": {"method": "r²SCAN", "program": "dft", "energy_above_hull_meV_per_atom": 569, "magnetic_order": "antiferromagnetic"}, "notes_on_the_results": {"notes": ["In the calculated order, spins are opposed in all of the Cr–Cr pairs at 2.57 Å and in all at 3.03 Å. The real crystal's pattern can be another.", "It isn't an altermagnet, since a translation takes one spin's atoms to the other's, which makes the two spins' bands the same at every k-point. Of the orders that were searched, the best altermagnet lies 120 meV per Cr higher. That compares the best order of each sort on the structure and k-points of the search's rougher runs, and so leaves out what each gains by relaxing.", "The remaining notes are on the crystal's structure and ground state.", "The crystal's relaxation moved far from the starting structure.", "Without a U, the gap in r²SCAN of a compound with moments on an open d shell can be several times too narrow."]}}